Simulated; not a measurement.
{"formula": "La2Mg16Ru", "space_group": "R3m", "property": "plasma frequency and Fermi velocity", "method": {"name": "r²SCAN", "program": "The DFT code and BoltzTraP2 26.3.1", "known_error": "In our tests on 28 metals, its plasma frequencies missed the measured ones by 13% in the median and were mostly too high, most of all in the magnets Fe and FeSn, at 1.7 and 2.6 times the measured."}, "notes": ["BoltzTraP2 interpolated the bands from 2891 irreducible k-points. The sums over the Fermi surface are at 300 K, without spin–orbit coupling. The plasma frequency is Drude's, unscreened. All electrons are taken to have one mean free path λ, which isn't calculated. Correlations that make electrons heavier are left out."], "structure": {"cell": {"a": 10.351, "c": 14.789}, "sites": [["La", "3a", 0, 0, 0], ["La", "3a", 0, 0, 0.3686], ["Mg", "3a", 0, 0, 0.6359], ["Mg", "9b", 0.1636, 0.8364, 0.1873], ["Mg", "9b", 0.1644, 0.8356, 0.8801], ["Mg", "9b", 0.1698, 0.8302, 0.5343], ["Mg", "18c", 0.0389, 0.3715, 0.3699], ["Ru", "3a", 0, 0, 0.8318]], "relaxed_in": "r²SCAN", "starting_structure": "a calculated one from the Alexandria database"}, "values": {"plasma_frequency_eV": 2.42, "rms_fermi_velocity_1e5_m_per_s": 3.37, "resistivity_times_mean_free_path_1e-16_ohm_m2": 31.6, "lowest_plasma_frequency_eV": 2.28, "highest_plasma_frequency_eV": 2.66, "resistivity_times_mean_free_path_along_best_axis_1e-16_ohm_m2": 29.1, "resistivity_times_mean_free_path_along_worst_axis_1e-16_ohm_m2": 33.0}, "ground_state": {"method": "r²SCAN", "program": "dft", "energy_above_hull_meV_per_atom": 64, "magnetic_order": "none"}, "notes_on_the_results": {"notes": ["The plasma frequency is 2.28 eV in the ab plane and 2.66 along c, with a root mean square of 2.42. On their own k-mesh, these sums have 0.47 states per eV and atom at the Fermi level.", "The resistivity times λ is 33.0 × 10⁻¹⁶ Ω m² in the ab plane and 29.1 along c, with a harmonic mean of 31.6."]}, "run_times": {"this_property": ["r²SCAN single point with band energies, 12 runs (19 atoms, 108 k-points): from 14 s (bands at 58 k-points) to 4.5 min (bands at 1,445 k-points) on 16 vCPUs, summing to 21 min.", "BoltzTraP2, band interpolation and Boltzmann transport, 6 runs (19 atoms, 8 bands): from 2 s (26 irreducible k-points) to 62 s (2,891 irreducible k-points) on 4 vCPUs (AMD EPYC), summing to 80 s.", "Together these used 5.7 vCPU-hours."]}}